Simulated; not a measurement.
{"material": "amorphous Hf₅₂La₄₀Al₈ oxide", "family": "amorphous high-κ oxides", "design": {"base": "Hf", "second": "La", "second_percent": 40, "third": "Al", "third_percent": 8, "fourth": null, "fourth_percent": 0, "nitrogen": 0}, "nominal_atomic_percent": {"Al": 2.9, "Hf": 18.84, "La": 14.49, "O": 63.77}, "method": "One cell of this glass, which learned potentials quenched from the melt and DFT then relaxed. One cell's values scatter about the glass's. Springs kept the hot anions from pairing. So fast a quench leaves more disorder than a real glass has, and the composition may really crystallise or unmix. VASP then calculated the cells in r²SCAN+rVV10 at one k-point, without spin. A cell counts as relaxed if no force is over 0.15 eV/Å. A learned potential proposes how the ions follow a strain or a field, and directions in which it slides are pinned. That can leave one cell's modulus a fifth too high. The moduli are Voigt's averages, an upper bound. Neighbours are counted within 1.32 times the cation's usual distance to its three nearest anions, and their means are over the cations. The mean bond length averages each kind of bond's median. The formation energy is from the elements' crystals and molecules, whose runs had their own cutoff and k-meshes, with no correction. The electrons' responses are plain r²SCAN's. The spectrum is of independent electrons on a finer mesh, with the empty bands raised by HSE06's shift. Tauc's line is fitted where α is 30,000 to 200,000 per cm, and no gap is given where it ends well below the cells' lowest transitions. The index is at 633 nm, from ε∞ in a finite field, with that spectrum's dispersion.", "check_against_measurements": {"summary": "Against measurements on dense films and bulk glasses of oxides and oxynitrides, this method's mean error, and its root-mean-square error in a change, were: density 1% low and 5% (45 cases); Young's modulus 18% low and 21% (29 cases); index 1% high and 3% (34 cases); dielectric constant κ 3% low and 37% (76 cases); Tauc gap 13% low and 23% (31 cases, and 1 with no value). Over amorphous materials of all sorts, they were 1% high and 2% for 50 bond lengths, and 1% high and 13% for 53 coordination numbers. No formation energy or thermal conductivity was compared.", "properties": {"density": {"bar": "met", "least_change_taken_as_resolved": "12%"}, "Young's modulus": {"bar": "missed, with an error in a change of 21% (23% among films), against a bar of 11% and 64% for predicting no change", "least_change_taken_as_resolved": "26%"}, "refractive index": {"bar": "missed, with an error in a change of 4.1% among films, against a bar of 3.5% and 19% for predicting no change", "least_change_taken_as_resolved": "7%"}, "dielectric constant κ": {"bar": "missed, with an error in a change of 37% (45% among films), against a bar of 15% and 90% for predicting no change", "least_change_taken_as_resolved": "57%"}, "Tauc gap": {"bar": "missed, with an error in a change of 23%, against a bar of 9% and 39% for predicting no change", "least_change_taken_as_resolved": "26%"}, "mean bond length": {"bar": "missed, with an error in a change of 2.7% among films, against a bar of 2% and 22% for predicting no change", "least_change_taken_as_resolved": "4%"}, "mean coordination number": {"bar": "missed, with an error in a change of 13% (15% among films), against a bar of 10% and 69% for predicting no change", "least_change_taken_as_resolved": "17%"}}}, "known_limit": "In the comparison with measurements, five of nine films with much La or Zr had a calculated κ of 1.6 to 1.8 times the measured one, though two of LaLuO₃ had a third too little. So a rise in κ that comes from adding either may not be real.", "atoms_in_the_cell": {"Al": 3, "Hf": 19, "La": 15, "O": 65}, "density_g_per_cm3": 7.545, "youngs_modulus_gpa": 120.376, "mean_coordination": 6.351, "mean_bond_length_angstrom": 2.251, "formation_energy_ev_per_atom": -3.739, "static_dielectric_constant": 19.465, "refractive_index": 2.032, "tauc_gap_ev": 5.466, "bulk_modulus_gpa": 111.0, "shear_modulus_gpa": 45.623, "electronic_dielectric_constant": 4.013, "hse06_gap_between_levels_at_gamma_ev": 5.214, "failures": [], "structure_from_the_learned_potential": {"cubic_cell_side_angstrom": 11.312, "positions_angstrom": {"Al": [[4.782, 11.114, 6.006], [6.222, 8.185, 3.533], [4.158, 6.912, 8.601]], "Hf": [[9.671, 8.823, 4.114], [0.461, 1.958, 7.786], [10.919, 7.385, 1.042], [5.172, 7.792, 0.251], [8.52, 4.092, 8.122], [3.704, 8.221, 6.115], [2.053, 3.167, 2.75], [2.545, 5.201, 0.185], [6.516, 2.62, 5.919], [10.74, 9.52, 9.546], [7.472, 0.021, 4.218], [9.21, 11.307, 7.124], [8.748, 5.881, 3.028], [2.105, 8.184, 10.295], [9.457, 1.168, 10.235], [0.936, 5.528, 8.512], [7.723, 1.964, 1.805], [0.812, 6.214, 4.598], [2.097, 2.376, 10.717]], "La": [[1.082, 11.165, 4.794], [0.638, 0.009, 1.337], [6.421, 10.496, 9.444], [3.138, 3.278, 6.003], [6.562, 6.109, 5.984], [8.337, 9.92, 1.19], [7.844, 6.528, 10.393], [5.505, 4.443, 2.684], [10.486, 4.124, 11.066], [9.933, 7.291, 7.069], [5.818, 2.824, 10.154], [4.521, 0.647, 2.477], [2.668, 8.353, 2.575], [9.931, 2.862, 4.383], [3.186, 10.855, 8.57]], "O": [[3.176, 10.214, 5.899], [6.607, 3.339, 7.897], [9.949, 2.696, 8.764], [7.651, 0.711, 11.202], [6.796, 0.116, 2.191], [9.09, 10.287, 5.356], [8.159, 3.961, 2.756], [11.239, 8.192, 5.136], [0.436, 7.815, 8.906], [10.092, 10.758, 11.099], [0.644, 1.776, 3.34], [6.677, 2.049, 3.929], [1.292, 4.075, 9.901], [5.897, 2.646, 1.243], [1.202, 3.835, 1.03], [10.748, 10.08, 2.935], [10.277, 5.383, 8.783], [5.478, 10.907, 4.445], [1.387, 10.058, 9.805], [10.357, 5.222, 4.05], [5.324, 10.203, 7.411], [1.667, 4.359, 4.374], [8.99, 1.043, 3.189], [1.137, 3.786, 7.352], [3.322, 4.792, 2.044], [6.885, 8.83, 11.142], [0.205, 1.684, 10.865], [8.711, 7.12, 5.0], [4.783, 1.543, 6.388], [5.561, 7.076, 9.572], [10.761, 0.16, 8.569], [9.292, 2.391, 0.611], [7.965, 6.073, 7.868], [9.726, 8.216, 10.856], [3.91, 9.199, 10.553], [9.518, 5.782, 1.059], [1.808, 1.354, 6.338], [6.139, 6.084, 0.698], [10.509, 1.312, 6.212], [2.775, 6.207, 9.45], [7.58, 9.322, 3.509], [4.833, 0.761, 9.812], [4.411, 6.398, 6.966], [3.712, 3.717, 10.732], [8.129, 0.569, 8.718], [0.716, 6.19, 6.623], [0.781, 6.92, 2.665], [3.217, 7.114, 0.553], [2.132, 1.561, 8.919], [3.194, 8.368, 8.129], [1.062, 8.838, 0.7], [3.647, 2.442, 3.696], [7.622, 0.886, 6.101], [7.954, 4.21, 10.073], [0.769, 6.316, 11.09], [6.763, 6.444, 3.441], [2.419, 10.617, 2.927], [5.098, 8.503, 2.208], [5.409, 8.09, 5.095], [2.601, 1.546, 1.193], [5.41, 4.21, 5.226], [9.325, 7.817, 2.362], [2.589, 7.361, 4.746], [8.348, 3.77, 6.036], [9.345, 9.375, 8.044]]}}, "structure_relaxed_by_dft": {"cubic_cell_side_angstrom": 11.323, "positions_angstrom": {"Al": [[4.788, 11.105, 6.005], [6.221, 8.196, 3.545], [4.16, 6.934, 8.619]], "Hf": [[9.664, 8.819, 4.116], [0.465, 1.964, 7.792], [10.93, 7.397, 1.039], [5.176, 7.811, 0.266], [8.523, 4.097, 8.137], [3.701, 8.211, 6.124], [2.068, 3.159, 2.729], [2.551, 5.207, 0.179], [6.524, 2.601, 5.947], [10.755, 9.542, 9.551], [7.491, 0.027, 4.224], [9.226, 0.001, 7.121], [8.739, 5.884, 3.011], [2.109, 8.197, 10.302], [9.467, 1.191, 10.245], [0.938, 5.542, 8.519], [7.749, 1.972, 1.803], [0.812, 6.211, 4.593], [2.106, 2.388, 10.709]], "La": [[1.055, 11.163, 4.8], [0.628, 0.028, 1.336], [6.429, 10.508, 9.442], [3.137, 3.26, 5.987], [6.566, 6.11, 5.996], [8.369, 9.915, 1.195], [7.838, 6.531, 10.41], [5.51, 4.414, 2.74], [10.503, 4.133, 11.062], [9.945, 7.298, 7.073], [5.843, 2.801, 10.191], [4.539, 0.643, 2.481], [2.658, 8.359, 2.577], [9.958, 2.886, 4.387], [3.181, 10.87, 8.56]], "O": [[3.176, 10.21, 5.907], [6.615, 3.314, 7.927], [9.961, 2.707, 8.776], [7.637, 0.81, 11.203], [6.828, 0.119, 2.193], [9.145, 10.326, 5.34], [8.149, 3.962, 2.747], [11.253, 8.208, 5.132], [0.441, 7.825, 8.918], [10.079, 10.781, 11.096], [0.648, 1.768, 3.339], [6.681, 2.048, 3.954], [1.307, 4.089, 9.904], [5.899, 2.646, 1.28], [1.209, 3.833, 1.014], [10.701, 10.067, 2.874], [10.285, 5.378, 8.78], [5.491, 10.917, 4.446], [1.387, 10.075, 9.819], [10.344, 5.251, 4.053], [5.329, 10.196, 7.415], [1.645, 4.347, 4.36], [9.001, 1.073, 3.212], [1.173, 3.791, 7.372], [3.331, 4.777, 2.039], [6.887, 8.863, 11.16], [0.217, 1.686, 10.834], [8.709, 7.141, 5.015], [4.78, 1.523, 6.394], [5.558, 7.086, 9.602], [10.789, 0.167, 8.558], [9.364, 2.378, 0.649], [7.962, 6.075, 7.885], [9.741, 8.233, 10.867], [3.921, 9.198, 10.543], [9.535, 5.782, 1.056], [1.794, 1.326, 6.347], [6.175, 6.127, 0.716], [10.499, 1.354, 6.221], [2.778, 6.217, 9.461], [7.59, 9.332, 3.526], [4.833, 0.745, 9.821], [4.417, 6.409, 6.986], [3.729, 3.726, 10.727], [8.155, 0.559, 8.732], [0.676, 6.177, 6.619], [0.769, 6.929, 2.667], [3.226, 7.123, 0.555], [2.146, 1.574, 8.914], [3.172, 8.371, 8.133], [1.062, 8.853, 0.701], [3.665, 2.447, 3.692], [7.604, 0.851, 6.129], [7.974, 4.197, 10.094], [0.775, 6.327, 11.101], [6.763, 6.455, 3.454], [2.403, 10.625, 2.935], [5.093, 8.527, 2.223], [5.412, 8.109, 5.11], [2.608, 1.557, 1.187], [5.411, 4.199, 5.269], [9.314, 7.812, 2.353], [2.589, 7.345, 4.744], [8.347, 3.765, 6.059], [9.373, 9.389, 8.037]]}}, "run_times": ["melt and quench on the learned potential PET-MAD-S 1.6 (with VASP's single points, to correct its pressure), 6 runs (97 to 102 atoms): 9,410 to 12,057 s each on 4 vCPUs (AMD EPYC).", "r²SCAN+rVV10 relaxation in VASP, 6 runs (97 to 102 atoms): 642 to 1,623 s each on 16 vCPUs (AMD EPYC, Intel Xeon).", "r²SCAN response to a field in VASP, 4 runs (97 to 102 atoms): 1,830 to 4,973 s each on 16 vCPUs (AMD EPYC).", "r²SCAN+rVV10 force constants in VASP, 4 runs (97 to 102 atoms): 1,244 to 1,667 s each on 16 vCPUs (AMD EPYC).", "r²SCAN+rVV10 elastic constants in VASP, 6 runs (97 to 102 atoms): 1,741 to 2,654 s each on 16 vCPUs (AMD EPYC, Intel Xeon).", "HSE06 levels in VASP, 4 runs (97 to 102 atoms): 216 to 763 s each on 16 vCPUs (AMD EPYC).", "r²SCAN optical spectrum in VASP, 4 runs (97 to 102 atoms): 923 to 2,416 s each on 16 vCPUs (AMD EPYC, Intel Xeon)."]}